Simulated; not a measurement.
{"formula": "Ce2WC2", "space_group": "P4_2/mnm", "property": "altermagnetism and spin splitting", "method": {"name": "r²SCAN", "program": "dft", "known_error": "Its classing of a given order agreed with a second analysis for all 137 antiferromagnets in our tests, so it is as sure as the calculated order and structure."}, "notes": ["The values leave out spin–orbit coupling.", "The remaining notes are on the crystal's structure and ground state.", "r²SCAN leaves the 4f electron of trivalent Ce at the Fermi level, which can make an insulator a metal. A partly filled 4f shell has several states in r²SCAN, and a calculation can end in one that is up to 0.1 eV per atom above the lowest."], "caution": "The crystal's structure or ground state is in some doubt; see the notes after the results.", "values": {"is_altermagnet": false, "largest_spin_moment_within_a_sphere_μB": 0.46, "best_other_order_less_best_altermagnet_meV_per_magnetic_atom": -21}, "structure": {"cell": {"a": 5.656, "c": 10.497}, "sites": [["Ce", "8j", 0.1866, 0.1866, 0.3432], ["W", "4f", 0.1792, 0.1792, 0], ["C", "4c", 0, 0.5, 0], ["C", "4e", 0, 0, 0.1431]], "relaxed_in": "r²SCAN", "starting_structure": "a calculated one from the Materials Project"}, "ground_state": {"method": "r²SCAN", "program": "dft", "energy_above_hull_meV_per_atom": 0, "magnetic_order": "antiferromagnetic", "kind_of_order_is_decided_in_this_method": false}, "notes_on_the_results": {"notes": ["In the calculated order, spins are parallel out to 2.99 Å, and opposed in all of the Ce–Ce pairs at 3.29 Å and in none at 3.51 Å. The real crystal's pattern can be another.", "It isn't an altermagnet, since an inversion takes one spin's atoms to the other's, which makes the two spins' bands the same at every k-point. Of the orders that were searched, the best altermagnet lies 21 meV per Ce higher. That compares the best order of each sort on the structure and k-points of the search's rougher runs, and so leaves out what each gains by relaxing.", "The remaining notes are on the crystal's structure and ground state.", "The magnetic order is undecided, since the lowest states are too close to rank with confidence. DFT often gives a metal weak moments that the real one lacks, so this one's may not be real."]}}